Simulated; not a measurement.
{"formula": "RbCr3F9", "space_group": "P6/mmm", "property": "relaxed structure and formation energy", "method": {"name": "r²SCAN+U (U = 1 eV on Cr)", "program": "dft", "known_error": "On oxides and halides with a U in our tests, it missed measured formation enthalpies by 0.03 eV per atom and volumes by 1% on average. Its competing phases and elements may have used any of our builds. Put on one zero, their energies agreed within 0.13 meV per atom in nine of ten, but about one magnetic run in fifty ended in another state."}, "notes": ["A learned potential took the relaxation's first steps, and DFT finished it. No distortion of lower symmetry was looked for, except any that an order of spins or orbitals brings, so the crystal may be unstable against one.", "The hull is built from a list of measured and predicted phases of these elements, in the same method. Most of those were relaxed by a learned potential and then loosely by DFT, which in a few left the potential's cell as it was.", "The energies of the metals with a U, and of O₂, F₂ and Cl₂, each have a shift that is fitted to measured formation enthalpies.", "In our tests on fluorides of Cr and Co, the method favoured the metal's higher valence by about 0.2 eV per metal atom, which bears on the energy above the hull.", "The states at the Fermi level are averaged over about 0.1 eV.", "A label such as F1 counts that element's sites, in the structure's order.", "The formation energy is relative to bcc Rb, Cr's fitted energy and F₂'s fitted energy.", "Our list of phases has no other structure of this formula, so none was compared.", "r²SCAN+U can choose the wrong magnetic order, or give one to a crystal that really has none."], "caution": "Some of these results are doubtful; see the notes after them.", "values": {"formation_energy_eV_per_atom": -3.002, "energy_above_hull_meV_per_atom": 3, "band_gap_eV": 0.0, "states_at_fermi_level_per_eV_per_atom": 0.1, "unenhanced_sommerfeld_coefficient_mJ_per_K2_per_mol_of_atoms": 0.24, "density_g_per_cm3": 3.67, "volume_Å3_per_atom": 14.34, "magnetic_order": "ferromagnetic", "kind_of_order_is_decided_in_this_method": true, "net_moment_μB_per_formula_unit": 10.0, "dimensions_of_bonding": 3, "is_polar": false, "nearest_neighbours_Å": {"Cr–F": 1.95, "Rb–F": 3.26}, "neighbours": {"Rb": "18 F (12 at 3.26 and 6 at 3.70 Å)", "Cr": "6 F (4 at 1.95 and 2 at 1.97 Å) [CrF₆ octahedron, angles 83 to 97°]", "F1": "2 Cr at 1.97 Å (180° apart) and 2 Rb at 3.70 Å", "F2": "2 Cr at 1.95 Å (143° apart) and 2 Rb at 3.26 Å"}, "shortest_distances_of_other_pairs_Å": {"Cr–Cr": 3.7, "Rb–Rb": 3.94}, "lowest_mixture_of_other_formulas": [{"formula": "RbCr2F6", "space_group": "Pnma", "share_of_atoms": 0.692, "formation_energy_eV_per_atom": -2.988, "structure_is_by_analogy": true}, {"formula": "CrF3", "space_group": "R-3c", "share_of_atoms": 0.308, "formation_energy_eV_per_atom": -3.044, "structure_is_from": "the Materials Project"}], "energy_above_that_mixture_meV_per_atom": 3}, "structure": {"cell": {"a": 7.393, "c": 3.939}, "sites": [["Rb", "1a", 0, 0, 0], ["Cr", "3g", 0.5, 0, 0.5], ["F", "3f", 0.5, 0, 0], ["F", "6m", 0.2024, 0.4048, 0.5]], "relaxed_in": "r²SCAN+U (U = 1 eV on Cr)", "before_relaxation": {"source": "a calculated one from the Alexandria database", "space_group": "P6/mmm", "cell": {"a": 7.542, "c": 4.004}, "sites": [["Rb", "1a", 0, 0, 0], ["Cr", "3g", 0.5, 0, 0.5], ["F", "3f", 0.5, 0, 0], ["F", "6m", 0.2024, 0.4048, 0.5]]}}, "notes_on_the_results": {"notes": ["Through its 6 F, Cr shares corners with 6 Cr (Cr–F–Cr 143 to 180°). That count leaves out Rb.", "The relaxed crystal is itself among the listed phases, one from Alexandria.", "Occupations of the d shells' natural orbitals, out of 1 for each spin, with U = 1 eV on Cr: Cr, majority 0.98, 0.97 × 2, 0.47, 0.22 and minority 0.16, 0.15, 0.07, 0.06 × 2.", "The electrons with a U may settle in several states, and this is the lowest that a search found in this cell.", "Its Fermi level lies about 0.7 eV above a gap of about 1.5 eV, with 1 electron between them for every 13 atoms.", "The crystal comes out as a metal with its U, which suits insulators: a U favours moments, and an order of charges or orbitals that would open a gap can be missed."]}, "run_times": {"relaxation_and_ground_state": ["The learned potential PET-OMat, first guess at the structure, which DFT may not use (13 atoms): 10 s on 4 vCPUs (AMD EPYC).", "r²SCAN+U single point, 8 runs: from 4 s (13 atoms, 128 k-points, light settings) to 27 s (13 atoms, 128 k-points, spin-polarised, light settings) on 4 vCPUs, summing to 2.0 min.", "r²SCAN+U single point, 4 runs (26 atoms, spin-polarised, light settings): from 10 s to 25 s (both of those: 64 k-points) on 16 vCPUs, summing to 76 s.", "r²SCAN+U search for the lowest filling of the orbitals, 2 runs (13 atoms, 16 k-points, spin-polarised, light settings): 11 to 73 s each on 4 vCPUs (Intel Xeon).", "r²SCAN+U relaxation, 7 runs (spin-polarised): from 12 s (13 atoms, 250 k-points, 5 steps) to 60 s (26 atoms, 312 k-points, 5 steps) on 16 vCPUs, summing to 3.8 min.", "r²SCAN+U single point with band energies, 2 runs (13 atoms, 624 k-points, spin-polarised): 7 s (bands at 12 k-points) and 15 s (bands at 128 k-points) on 16 vCPUs (AMD EPYC).", "Together these used 1.7 vCPU-hours."]}}